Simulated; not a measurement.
{"formula": "Sr2CaBN3", "space_group": "P4/mmm", "property": "point defect", "of": {"defect": "Nd on Ca's site"}, "method": {"name": "r²SCAN supercell at one k-point, searched from several starting structures in PBEsol, corrected for its size, and set against HSE06's band edges, with the 4f electrons of Nd held in the core, as many as Nd³⁺ has", "program": "VASP 6.6.1, with our DFT code for the band edges and the permittivity, and pydefect 0.10.1 for the correction", "known_error": "This sort of defect wasn't checked systematically, but donors' levels deeper than 0.1 eV were 0.4 eV from measured ones on average, and anion vacancies' 0.6 eV; any level at which the 4f shell of Nd gains or loses an electron is missing, and so is any charge that needs one; formation energies were 0.5 eV off for Schottky and Frenkel pairs, nearly all in halides, and a like calculation of neutral oxygen vacancies was 0.8 eV off."}, "notes": ["Charges from +1 to −3 were calculated, in a supercell of 56 atoms whose images lie 10.5 Å apart. There, at one mean-value k-point, away from Γ, VASP relaxed 20 defect structures with PBEsol, and then, with r²SCAN, the best at each charge that the defect held. A relaxation stops, often at its first step in the second functional, once it is predicted to gain under 4 meV more in the first or 8 meV in the second, and that gain is counted. One that runs out of steps may have up to 50 meV left. The size correction (after Kumagai and Oba) uses a static permittivity of 24 to 124 by axis.", "The 4f electrons of Nd are held in the core, so any band edge, level or trapping that they would bring is left out.", "Only the nearest neighbours are listed, so longer bonds may be left out.", "The remaining notes are on the crystal's structure and ground state.", "The gap in r²SCAN is typically 20 to 30% too narrow, by our tests."], "caution": "Some of these results are doubtful; see the notes after them.", "values": {"host_band_gap_eV": 1.7, "stable_charges": [1, 0], "transition_levels": [{"charges": "+1/0", "above_valence_band_eV": 1.7, "below_conduction_band_eV": 0.0, "kind": "shallow donor"}], "formation_energy_with_fermi_level_at_valence_band_top_eV": {"+1": -0.93, "0": 0.77}, "formation_energy_with_fermi_level_in_mid_gap_eV": -0.08, "growth_for_these_energies": {"favours_the_defect": "most", "chemical_potentials_from_elements_at_0_K_eV": {"Nd": -1.45, "Ca": -0.53}, "in_equilibrium_with": ["the phases into which the crystal would decompose, in its place", "solid Ca₃BN₃ from the Materials Project", "solid Sr₃BN₃ (structure by analogy)", "solid NdN from the Materials Project", "solid Sr₂N from the Materials Project", "solid Sr₃B₂N₄ from OQMD"]}}, "structure": {"cell": {"a": 3.716, "c": 8.379}, "sites": [["Sr", "2g", 0, 0, 0.2849], ["Ca", "1c", 0.5, 0.5, 0], ["B", "1d", 0.5, 0.5, 0.5], ["N", "1a", 0, 0, 0], ["N", "2h", 0.5, 0.5, 0.3392]], "relaxed_in": "r²SCAN", "starting_structure": "a calculated one, made by putting other elements into a structure from the Materials Project or the Crystallography Open Database and relaxing it with the learned potential PET-OMat"}, "ground_state": {"method": "r²SCAN", "program": "our DFT code", "energy_above_hull_meV_per_atom": 18, "magnetic_order": "none"}, "notes_on_the_results": {"notes": ["Aligned by the mean electrostatic potential, HSE06's valence-band top lies 0.41 eV below r²SCAN's, and its conduction-band bottom 0.04 eV above r²SCAN's, whose gap is 1.25 eV with the supercell's settings. Unless it is said below, a deep level stays put while those edges move, so its depth changes by that edge's shift.", "The level (+1/0) is shallow: no deeper state of its electron was found by a search that began in PBEsol, and a hydrogen-like model with a calculated band mass of 0.34 free-electron masses binds it by under 0.01 eV.", "At a charge of +1, it has 6 N at 2.55 to 2.72 Å, where Ca had 6 N at 2.63 to 2.84 Å.", "These energies put the crystal 18 meV per atom above its competing phases of other formulas, which is within the functional's error, so it is taken as level with them, which narrows the chemical potentials' range or fixes them.", "With the Fermi level at the valence-band top, the formation energy is 3.18 eV at a charge of −1, 5.38 eV at −2 and 7.46 eV at −3. By these runs those charges are never stable, and in a larger cell the defect may not keep them.", "N₂ is taken as no richer than at 1000 K and 1 bar, and all else is at 0 K. With the Fermi level less than 0.93 eV above the valence-band top its energy is below zero, so it would form until it had pushed the Fermi level back."]}, "run_times": {"this_property": ["Our DFT code, r²SCAN single point (7 atoms, 72 k-points): 5 s on 4 vCPUs (AMD EPYC).", "Our DFT code, HSE06 single point with band energies (7 atoms, 128 k-points, bands at 1 k-point): 24 s on 16 vCPUs (AMD EPYC).", "Our DFT code, r²SCAN single point with band energies (7 atoms, 216 k-points, bands at 4 k-points): 5 s on 4 vCPUs (AMD EPYC).", "Our DFT code, r²SCAN DFPT Γ-point phonons, permittivity and Born charges with their ground state (7 atoms, 196 k-points, further k-points of its own for the field's response): 16 s on 16 vCPUs (AMD EPYC).", "Our DFT code, r²SCAN DFPT Γ-point phonons with their ground state (7 atoms, 768 k-points): 27 s on 16 vCPUs (AMD EPYC).", "pydefect, finite-size charge corrections, 26 runs: 2 to 4 s each on 4 vCPUs (AMD EPYC), summing to 74 s.", "Its runs, timed or not, include those on the perfect crystal, and any on an element, but not those behind its hull of competing phases."]}}